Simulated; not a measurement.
{"material": "AlN with Mg on 4.17% of the cation sites and Sn on 4.17% of the cation sites, stress-free", "series": ["AlN with 2 Mg on cation sites and 2 X on cation sites, in a cell of 48 formula units, stress-free: the element X changes", "AlN with 2 X on cation sites and 2 Sn on cation sites, in a cell of 48 formula units, stress-free: the element X changes", "AlN with n Mg on cation sites and n Sn on cation sites, in a cell of 48 formula units, stress-free: the number n changes"], "method": "Plane-wave PAW DFT in our DFT code, with static nuclei, in a neutral periodic cell of 48 formula units, Al44Mg2Sn2N48. Structures were searched with the learned potential PET-MAD, which also proposed the steps, and relaxed on r²SCAN+rVV10's forces at the k-point (¼, ¼, ¼). Values in r²SCAN, PBEsol and LDA are each relaxed again in that functional, on its own lattice, and HSE06's are single points on the r²SCAN+rVV10 structures. Energies, gaps and charges are taken on four k-points that include Γ, after a search for lower electronic states, which also tries spin in the main method, and in the others if the gap is narrow. A gap is between the last filled and the first empty level there, a defect's included. The smooth cutoff is centred at 570 eV, or 510 eV in HSE06. The cell's size and c/a are free, and it keeps its hexagonal or cubic shape. The cations are in one fixed quasi-random arrangement. Coordinations are Hoppe's effective ones, with their weighted bond lengths. The layered structure is the wurtzite's own cell, relaxed with each column's mean buckling held at zero, so it needn't be a minimum. Rock salt and zinc blende have a quasi-random arrangement of their own. Two cells' levels are lined up by the mean electrostatic potential at their N atoms. There is no vibrational, surface or interface energy.", "known_errors": ["The checks against measurements give mean differences, for r²SCAN+rVV10 unless another method is named. Our marks were set beforehand. A value's is in brackets, and changes between compositions or stresses have to be within 50% of their size, with 80% going the right way.", "The lattice constant a, against AlScN and GaScN films: 0.8% off on 13 values (mark 1%); the changes are 31% off; 9 of 9 go the right way. This met our marks.", "The ratio c/a, against AlScN, AlBN, GaScN and ZnMgO films: 0.9% off on 20 values (mark 1.5%); the changes are 33% off; 12 of 12 go the right way. This met our marks.", "The HSE06 gap, against AlScN, AlBN, AlYN and ZnMgO films: 12% off on 13 values (mark 10%); the changes are 39% off; 7 of 8 go the right way. This missed our marks.", "The dopant's share past which rock salt is lower than wurtzite, against where it first appears in films: 33% off on 4 values (mark 25%). This missed our marks. It's 49% against 35 to 40% in AlScN, 37% against 58% in ZnMgO, and 19% against 30% in AlCrN.", "Other dopants weren't checked, nor the effects of vacancies or strain.", "VASP's r²SCAN+rVV10 differs by 1% on 7 energies (of 339 meV per formula unit on average).", "In undoped crystals, on 33 energies (of 350 meV per formula unit on average), the differences from the RPA are 3% for r²SCAN+rVV10, 5% for r²SCAN, 9% for PBEsol, 6% for LDA and 4% for HSE06.", "A doped cell's stress-free phases are searched twice, the second time harder. So a lower form may remain.", "Another quasi-random arrangement of the dopants changed 36 energies between phases by 5% on average, and 27 meV per formula unit at most."], "energy_over_the_wurtzite_phase_meV_per_formula_unit": {"layered hexagonal (held flat)": {"r²SCAN+rVV10": 223.0, "r²SCAN": 233.0, "PBEsol": 192.1, "LDA": 189.7, "HSE06": 222.4, "methods_agree_on_the_sign": "yes"}, "rock salt": {"r²SCAN+rVV10": 317.5, "r²SCAN": 359.5, "PBEsol": 231.7, "LDA": 218.6, "HSE06": 313.1, "methods_agree_on_the_sign": "yes"}, "zinc blende": {"r²SCAN+rVV10": 55.9, "r²SCAN": 56.2, "PBEsol": 51.8, "LDA": 52.6, "HSE06": 60.3, "methods_agree_on_the_sign": "yes"}}, "lowest_of_these": {"r²SCAN+rVV10": "wurtzite", "r²SCAN": "wurtzite", "PBEsol": "wurtzite", "LDA": "wurtzite", "HSE06": "wurtzite"}, "changes": {"from": "AlN, stress-free", "the layered hexagonal (held flat) phase's energy over the wurtzite phase's, in meV per formula unit": {"r²SCAN+rVV10": 5.6, "r²SCAN": 5.6, "PBEsol": 7.4, "LDA": 8.5, "HSE06": 6.5, "methods_agree_on_the_sign": "yes"}, "the rock salt phase's energy over the wurtzite phase's, in meV per formula unit": {"r²SCAN+rVV10": 16.6, "r²SCAN": 17.3, "PBEsol": 23.0, "LDA": 24.6, "HSE06": 22.7, "methods_agree_on_the_sign": "yes"}, "the zinc blende phase's energy over the wurtzite phase's, in meV per formula unit": {"r²SCAN+rVV10": 8.0, "r²SCAN": 7.9, "PBEsol": 7.3, "LDA": 7.5, "HSE06": 8.0, "methods_agree_on_the_sign": "yes"}, "the wurtzite phase's gap, in eV": {"r²SCAN+rVV10": -1.01, "r²SCAN": -1.02, "PBEsol": -0.88, "LDA": -0.99, "HSE06": -0.92, "methods_agree_on_the_sign": "yes"}, "the wurtzite phase's last filled and first empty levels, in eV": {"HSE06": [0.24, -0.68]}}, "phases": {"wurtzite": {"search": "PET-MAD relaxed 51 starts, of which 51 kept this phase, and r²SCAN+rVV10 refined 2.", "r²SCAN+rVV10": {"a_A": 3.129, "c_A": 5.011, "c_over_a": 1.601, "mean_u": 0.3818, "least_and_most_buckling_of_a_column_A": [0.51, 0.62], "volume_per_cation_site_A3": 21.25, "by_element": {"Al": {"coordination": 4.0, "bond_A": 1.892, "bader_charge_e": 2.5}, "Mg": {"coordination": 4.0, "bond_A": 2.036, "bader_charge_e": 1.69}, "Sn": {"coordination": 4.0, "bond_A": 2.039, "bader_charge_e": 2.04}, "N": {"coordination": 3.9, "bond_A": 1.9, "bader_charge_e": -2.45}}}, "r²SCAN": {"a_A": 3.133, "c_A": 5.018}, "PBEsol": {"a_A": 3.138, "c_A": 5.021}, "LDA": {"a_A": 3.113, "c_A": 4.983}, "gap_eV": {"r²SCAN+rVV10": 3.88, "r²SCAN": 3.88, "PBEsol": 3.23, "LDA": 3.43, "HSE06": 4.71}}, "layered hexagonal (held flat)": {"r²SCAN+rVV10": {"a_A": 3.315, "c_A": 4.186, "c_over_a": 1.263, "mean_u": 0.5, "least_and_most_buckling_of_a_column_A": [0.0, 0.0], "volume_per_cation_site_A3": 19.92, "by_element": {"Al": {"coordination": 4.6, "bond_A": 1.948, "bader_charge_e": 2.53}, "Mg": {"coordination": 4.8, "bond_A": 2.076, "bader_charge_e": 1.71}, "Sn": {"coordination": 4.9, "bond_A": 2.068, "bader_charge_e": 2.2}, "N": {"coordination": 4.6, "bond_A": 1.957, "bader_charge_e": -2.48}}}, "r²SCAN": {"a_A": 3.318, "c_A": 4.193}, "PBEsol": {"a_A": 3.326, "c_A": 4.194}, "LDA": {"a_A": 3.301, "c_A": 4.154}, "gap_eV": {"r²SCAN+rVV10": 3.25, "r²SCAN": 3.26, "PBEsol": 2.63, "LDA": 2.82, "HSE06": 4.04}, "last_filled_and_first_empty_levels'_shifts_from_the_wurtzite_phase_eV": {"HSE06": [1.04, 0.37]}}, "rock salt": {"search": "PET-MAD relaxed 51 starts, of which 51 kept this phase, and r²SCAN+rVV10 refined 2.", "r²SCAN+rVV10": {"a_A": 4.074, "volume_per_cation_site_A3": 16.91, "by_element": {"Al": {"coordination": 5.9, "bond_A": 2.027, "bader_charge_e": 2.54}, "Sn": {"coordination": 6.0, "bond_A": 2.108, "bader_charge_e": 2.3}, "Mg": {"coordination": 6.0, "bond_A": 2.12, "bader_charge_e": 1.71}, "N": {"coordination": 5.9, "bond_A": 2.033, "bader_charge_e": -2.5}}}, "r²SCAN": {"a_A": 4.079}, "PBEsol": {"a_A": 4.085}, "LDA": {"a_A": 4.051}, "gap_eV": {"r²SCAN+rVV10": 4.29, "r²SCAN": 4.27, "PBEsol": 3.45, "LDA": 3.56, "HSE06": 4.99}, "last_filled_and_first_empty_levels'_shifts_from_the_wurtzite_phase_eV": {"HSE06": [0.71, 0.99]}}, "zinc blende": {"search": "PET-MAD relaxed 51 starts, of which 51 kept this phase, and r²SCAN+rVV10 refined 2.", "r²SCAN+rVV10": {"a_A": 4.401, "volume_per_cation_site_A3": 21.31, "by_element": {"Al": {"coordination": 4.0, "bond_A": 1.893, "bader_charge_e": 2.49}, "Sn": {"coordination": 4.0, "bond_A": 2.043, "bader_charge_e": 1.99}, "Mg": {"coordination": 4.0, "bond_A": 2.032, "bader_charge_e": 1.69}, "N": {"coordination": 3.9, "bond_A": 1.901, "bader_charge_e": -2.44}}}, "r²SCAN": {"a_A": 4.406}, "PBEsol": {"a_A": 4.412}, "LDA": {"a_A": 4.377}, "gap_eV": {"r²SCAN+rVV10": 2.86, "r²SCAN": 2.89, "PBEsol": 2.25, "LDA": 2.28, "HSE06": 3.54}, "last_filled_and_first_empty_levels'_shifts_from_the_wurtzite_phase_eV": {"HSE06": [0.56, -0.6]}}}, "r²SCAN+rVV10_structure_of_the_wurtzite_phase": {"cell_A": [[9.387, 0.0, 0.0], [0.0, 10.84, 0.0], [0.0, 0.0, 10.022]], "fractional_positions": {"Al": "0.0000 0.0012 0.9992; 0.1665 0.2493 0.9989; 0.0009 0.1664 0.2494; 0.1630 0.4149 0.2449; 0.9997 0.9993 0.4996; 0.1650 0.2467 0.5001; 0.0001 0.1667 0.7490; 0.1631 0.4154 0.7548; 0.9987 0.5002 0.9995; 0.1650 0.7509 0.9996; 0.0043 0.6664 0.2513; 0.1647 0.9178 0.2499; 0.9945 0.4995 0.5024; 0.1620 0.7553 0.5008; 0.0010 0.6659 0.7498; 0.1663 0.9182 0.7514; 0.3325 0.0009 0.9980; 0.4999 0.2485 0.0006; 0.3317 0.1678 0.2499; 0.5003 0.4102 0.2429; 0.5017 0.2438 0.5000; 0.3343 0.1643 0.7498; 0.3336 0.4997 0.0021; 0.4983 0.7522 0.9937; 0.3282 0.6701 0.2461; 0.4989 0.9221 0.2505; 0.5011 0.7567 0.5063; 0.3303 0.6705 0.7541; 0.4989 0.9194 0.7513; 0.6674 0.0005 0.9990; 0.8335 0.2488 0.9985; 0.6678 0.1649 0.2494; 0.8371 0.4116 0.2504; 0.6682 0.9985 0.4999; 0.8333 0.2476 0.5002; 0.6657 0.1647 0.7483; 0.8343 0.4158 0.7503; 0.6671 0.4969 0.9956; 0.8364 0.7522 0.9940; 0.8363 0.9220 0.2509; 0.6737 0.4967 0.5075; 0.8371 0.7528 0.5058; 0.6686 0.6668 0.7510; 0.8344 0.9185 0.7500", "Mg": "0.3327 0.0015 0.4986; 0.5021 0.4128 0.7549", "Sn": "0.3332 0.4990 0.4994; 0.6667 0.6680 0.2500", "N": "0.0001 0.0022 0.1885; 0.1651 0.2503 0.1881; 0.9989 0.1656 0.4398; 0.1526 0.4125 0.4350; 0.9999 0.0009 0.6904; 0.1664 0.2509 0.6909; 0.0001 0.1669 0.9392; 0.1657 0.4171 0.9444; 0.9980 0.5012 0.1899; 0.1648 0.7506 0.1888; 0.9986 0.6647 0.4417; 0.1543 0.9127 0.4352; 0.0002 0.4993 0.6914; 0.1650 0.7515 0.6908; 0.0004 0.6659 0.9396; 0.1647 0.9162 0.9426; 0.3316 0.0011 0.1905; 0.5010 0.2453 0.1903; 0.3320 0.1804 0.4350; 0.5144 0.4124 0.4357; 0.3317 0.9982 0.7033; 0.5001 0.2380 0.6858; 0.3328 0.1678 0.9417; 0.4990 0.4160 0.9576; 0.3325 0.5011 0.1968; 0.4893 0.7562 0.1839; 0.3340 0.6792 0.4363; 0.5124 0.9121 0.4355; 0.3222 0.5058 0.7009; 0.4995 0.7501 0.6950; 0.3317 0.6671 0.9431; 0.5012 0.9178 0.9417; 0.6683 0.9991 0.1889; 0.8342 0.2482 0.1894; 0.6694 0.1643 0.4388; 0.8339 0.4144 0.4396; 0.6682 0.9978 0.6905; 0.8333 0.2495 0.6902; 0.6671 0.1664 0.9398; 0.8345 0.4154 0.9404; 0.6701 0.4898 0.1871; 0.8453 0.7565 0.1859; 0.6677 0.6656 0.4545; 0.8339 0.9156 0.4404; 0.6778 0.5049 0.6913; 0.8354 0.7518 0.6940; 0.6675 0.6669 0.9444; 0.8340 0.9179 0.9398"}}, "run_times": ["one phase's search with PET-MAD, and its r²SCAN+rVV10 relaxations in our DFT code, 6 runs (96 atoms): 87 to 268 s each on 8 vCPUs (AMD EPYC, Intel Xeon).", "one route's r²SCAN+rVV10 relaxations and elastic bands in our DFT code, with starts and steps from PET-MAD (96 atoms): 988 s on 8 vCPUs (AMD EPYC).", "r²SCAN+rVV10 single points in our DFT code, with a search for lower electronic states and Bader charges (96 atoms): 373 s on 8 vCPUs (AMD EPYC).", "the phases, bands and saddle relaxed again in r²SCAN, in our DFT code, with steps from PET-MAD (96 atoms): 661 s on 8 vCPUs (Intel Xeon).", "r²SCAN single points in our DFT code, with a search for lower electronic states (96 atoms): 185 s on 8 vCPUs (Intel Xeon).", "the phases, bands and saddle relaxed again in PBEsol, in our DFT code, with steps from PET-MAD (96 atoms): 366 s on 8 vCPUs (AMD EPYC).", "PBEsol single points in our DFT code, with a search for lower electronic states (96 atoms): 67 s on 8 vCPUs (AMD EPYC).", "the phases, bands and saddle relaxed again in LDA, in our DFT code, with steps from PET-MAD (96 atoms): 343 s on 8 vCPUs (Intel Xeon).", "LDA single points in our DFT code, with a search for lower electronic states (96 atoms): 74 s on 8 vCPUs (AMD EPYC).", "HSE06 single points in our DFT code, with a search for lower electronic states (96 atoms): 33 s on one H100."]}